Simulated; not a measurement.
{"formula": "GaAl4P5", "space_group": "Imm2", "property": "point defect", "of": {"defect": "Si on Al's site", "site": ["Al", "4d", 0, 0.4002, 0]}, "method": {"name": "HSE06 supercell at one k-point, with the atoms held where r²SCAN left them after a search in PBEsol, and corrected for its size", "program": "VASP 6.6.1, with our DFT code for the band gap and the permittivities, and pydefect 0.10.1 for the correction", "known_error": "Twenty donors' levels were 0.13 eV from measured ones on average, but the eight deeper than 0.1 eV were 0.3 off and the worst 1.2."}, "notes": ["Only the nearest neighbours are listed, so longer bonds may be left out.", "A shallow level's depth isn't the hybrid's own, since the model takes its mass and permittivity from the study in r²SCAN.", "The remaining notes are on the crystal's structure and ground state.", "The gap in r²SCAN is typically 20 to 30% too narrow, by our tests."], "caution": "Some of these results are doubtful; see the notes after them.", "values": {"host_band_gap_eV": 2.27, "stable_charges": [1, 0], "transition_levels": [{"charges": "+1/0", "above_valence_band_eV": 2.23, "below_conduction_band_eV": 0.05, "kind": "shallow donor"}]}, "structure": {"cell": {"a": 3.873, "b": 19.354, "c": 5.471}, "sites": [["Ga", "2a", 0, 0, 0], ["Al", "4d", 0, 0.1998, 0.0002], ["Al", "4d", 0, 0.4002, 0], ["P", "2b", 0, 0.5, 0.7497], ["P", "4d", 0, 0.0999, 0.7497], ["P", "4d", 0, 0.3, 0.7502]], "relaxed_in": "r²SCAN", "starting_structure": "a guess, made by putting other elements into another crystal's structure, and relaxing or resizing it with learned potentials"}, "ground_state": {"method": "r²SCAN", "program": "our DFT code", "energy_above_hull_meV_per_atom": 2, "magnetic_order": "none"}, "notes_on_the_results": {"notes": ["Charges from +1 to −1 were calculated, in a supercell of 50 atoms whose images lie 9.5 Å apart. There, at one mean-value k-point, away from Γ, VASP relaxed eight defect structures with PBEsol, and then, with r²SCAN, the best at each charge that the defect held. A relaxation stops, often at its first step in the second functional, once it is predicted to gain under 4 meV more in the first or 8 meV in the second, and that gain is counted. One that runs out of steps may have up to 50 meV left. The size correction (after Kumagai and Oba) uses a static permittivity of 9.9. Of two sites it is on the one that is lowest at a charge of +1, by 0.03 eV in PBEsol. Its other charges were started only there, and on another site its levels may differ.", "VASP then ran HSE06 on two of the defect's structures and on the perfect cell, with the atoms held. Those are the states that were stable in r²SCAN or might become so, and the hybrid hasn't tested any other charge. The valence-band top is the perfect cell's highest level, moved by r²SCAN's step from its k-point to the true top, and the gap of 2.3 eV is HSE06's by our DFT code.", "As the Fermi level rises through the gap, the defect's charge goes from +1 to 0. (+1/0) is shallow: no deeper state of its electron was found, and a hydrogen-like model with a calculated band mass of 0.34 free-electron masses binds it by roughly 0.048 eV. No negative state was found to be stable in the gap.", "Counting from the valence-band top, the study from r²SCAN's energies, in the same gap, has (+1/0) shallow, about 0.048 eV from the conduction-band bottom by a hydrogen-like model.", "At a charge of +1, it has 4 P at 2.29 Å, where Al had 4 P at 2.37 Å."]}, "run_times": {"this_property": ["Our DFT code, r²SCAN single point (10 atoms, 48 k-points): 7 s on 4 vCPUs (AMD EPYC).", "Our DFT code, HSE06 single point with band energies (10 atoms, 64 k-points, bands at 2 k-points): 63 s on 16 vCPUs (AMD EPYC).", "Our DFT code, r²SCAN single point with band energies (10 atoms, 144 k-points, bands at 4 k-points): 11 s on 4 vCPUs (AMD EPYC).", "Our DFT code, r²SCAN DFPT Γ-point phonons, permittivity and Born charges with their ground state (10 atoms, 80 k-points, further k-points of its own for the field's response): 35 s on 16 vCPUs (AMD EPYC).", "pydefect, finite-size charge corrections, 9 runs: 2 to 3 s each on 4 vCPUs, summing to 19 s.", "Its runs, timed or not, include those on the perfect crystal, and the semilocal search for the defect's structures."]}}